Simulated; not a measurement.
{"formula": "NbRh6Ga5", "space_group": "Immm", "property": "plasma frequency and Fermi velocity", "method": {"name": "r²SCAN", "program": "The DFT code and BoltzTraP2 26.3.1", "known_error": "In our tests on 28 metals, its plasma frequencies missed the measured ones by 13% in the median and were mostly too high, most of all in the magnets Fe and FeSn, at 1.7 and 2.6 times the measured."}, "notes": ["BoltzTraP2 interpolated the bands from 210 irreducible k-points. The sums over the Fermi surface are at 300 K, without spin–orbit coupling. The plasma frequency is Drude's, unscreened. All electrons are taken to have one mean free path λ, which isn't calculated. Correlations that make electrons heavier are left out."], "structure": {"cell": {"a": 4.154, "b": 6.55, "c": 12.355}, "sites": [["Nb", "2a", 0, 0, 0], ["Rh", "4h", 0, 0.2382, 0.5], ["Rh", "8l", 0, 0.2509, 0.1684], ["Ga", "2d", 0.5, 0, 0.5], ["Ga", "4i", 0, 0, 0.3321], ["Ga", "4j", 0.5, 0, 0.1631]], "relaxed_in": "r²SCAN", "starting_structure": "a calculated one from the Alexandria database"}, "values": {"plasma_frequency_eV": 3.52, "rms_fermi_velocity_1e5_m_per_s": 4.43, "resistivity_times_mean_free_path_1e-16_ohm_m2": 18.6, "lowest_plasma_frequency_eV": 1.65, "highest_plasma_frequency_eV": 5.13, "resistivity_times_mean_free_path_along_best_axis_1e-16_ohm_m2": 9.1, "resistivity_times_mean_free_path_along_worst_axis_1e-16_ohm_m2": 77.8}, "ground_state": {"method": "r²SCAN", "program": "dft", "energy_above_hull_meV_per_atom": 30, "magnetic_order": "none"}, "notes_on_the_results": {"notes": ["The plasma frequency is 5.13 eV along b, 2.87 along a and 1.65 along c, with a root mean square of 3.52. On their own k-mesh, these sums have 0.34 states per eV and atom at the Fermi level.", "The resistivity times λ is 9.10 × 10⁻¹⁶ Ω m² along b, 25.7 along a and 77.8 along c, with a harmonic mean of 18.6."]}, "run_times": {"this_property": ["r²SCAN single point with band energies, 3 runs (12 atoms, 300 k-points): from 8 s (bands at 93 k-points) to 25 s (bands at 320 k-points) on 16 vCPUs (AMD EPYC), summing to 42 s.", "BoltzTraP2, band interpolation and Boltzmann transport, 2 runs (12 atoms, 6 bands): 4 s (93 irreducible k-points) and 5 s (210 irreducible k-points) on 4 vCPUs (AMD EPYC).", "Together these used 12 vCPU-minutes."]}}